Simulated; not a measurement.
{"formula": "YOF", "space_group": "R-3m", "property": "relaxed structure and formation energy", "method": {"name": "r²SCAN", "program": "dft", "known_error": "On oxides and halides in our tests, it missed measured formation enthalpies by 0.07 eV per atom and volumes by 1% on average. Its competing phases and elements may have used one too. Put on one zero, their energies agreed within 0.13 meV per atom in nine of ten, but about one magnetic run in fifty ended in another state."}, "notes": ["A learned potential took the relaxation's first steps, and DFT finished it. No distortion of lower symmetry was looked for, except any that an order of spins or orbitals brings, so the crystal may be unstable against one.", "The hull is built from a list of measured and predicted phases of these elements, in the same method. Most of those were relaxed by a learned potential and then loosely by DFT, which in a few left the potential's cell as it was.", "In our tests the cohesive energies of 22 transition metals missed by 0.4 eV per atom on average, and a compound carries its elements' errors in proportion.", "The formation energy is relative to hcp Y (ferromagnetic in r²SCAN, unlike the real metal; the moments lower that metal by about 40 meV per Y atom), O₂ molecules and F₂ molecules.", "The gap in r²SCAN is typically 20 to 30% too narrow, by our tests."], "values": {"formation_energy_eV_per_atom": -4.209, "energy_above_hull_meV_per_atom": 0, "cohesive_energy_eV_per_atom": 6.82, "band_gap_eV": 5.49, "gap_is_direct": true, "least_direct_gap_eV": 5.49, "density_g_per_cm3": 5.23, "volume_Å3_per_atom": 13.11, "magnetic_order": "none", "dimensions_of_bonding": 3, "is_polar": false, "nearest_neighbours_Å": {"Y–O": 2.26, "Y–F": 2.42}, "neighbours": {"Y": "4 O (3 at 2.26 and 1 at 2.27 Å) and 4 F (1 at 2.42 and 3 at 2.43 Å) [YO₄F₄ cube]", "O": "4 Y (3 at 2.26 and 1 at 2.27 Å)", "F": "4 Y (1 at 2.42 and 3 at 2.43 Å)"}, "shortest_distances_of_other_pairs_Å": {"Y–Y": 3.58}, "lowest_mixture_of_other_formulas": [{"formula": "Y7O6F9", "space_group": "C2", "share_of_atoms": 0.815, "formation_energy_eV_per_atom": -4.252, "structure_is_from": "the Materials Project"}, {"formula": "Y2O3", "space_group": "Ia-3", "share_of_atoms": 0.185, "formation_energy_eV_per_atom": -3.871, "structure_is_from": "the Materials Project"}], "energy_above_that_mixture_meV_per_atom": -28}, "measured": ["Measured at an unlisted temperature: a = 3.797 Å and c = 18.890 Å (Mann and Bevan, Acta Crystallographica B 26, 2129, 1970; COD 2106385). The relaxed volume is 0.1% larger. In the measured cell, the relaxed fractional coordinates put every atom within 0.09 Å of its measured place.", "The measured enthalpy of formation is −4.266 eV per atom, at 298 K, by oxide melt solution calorimetry, taken here to be of the form with space group R-3m (Yang, thesis, 2022).", "A measured enthalpy of formation is usually for about 298 K, and from the elements in their standard states. It includes zero-point motion and the heat that the compound and its elements take up from 0 K, which a calculated formation energy leaves out.", "Measured: band gap 7.2 eV (powder).", "Measured: density 5.23 g/cm³ (rhombohedral, powder, X-ray density, X-ray diffraction).", "Measured: formation enthalpy -1235 kJ/mol (powder, 298 K, oxide melt drop solution calorimetry).", "Measured: volume 13.10 Å³/atom (diffraction)."], "structure": {"cell": {"a": 3.797, "c": 18.905}, "sites": [["Y", "6c", 0, 0, 0.2415], ["O", "6c", 0, 0, 0.1213], ["F", "6c", 0, 0, 0.3696]], "relaxed_in": "r²SCAN", "before_relaxation": {"source": "a measured one from the Crystallography Open Database", "space_group": "R-3m", "cell": {"a": 3.797, "c": 18.89}, "sites": [["Y", "6c", 0, 0, 0.2412], ["O", "6c", 0, 0, 0.117], ["F", "6c", 0, 0, 0.372]]}}, "notes_on_the_results": {"notes": ["Through its 4 O and 4 F, Y shares edges with 12 Y.", "Another structure of this formula, one built by analogy with a form of TmOF, in space group P2_1/c, lies 6 meV per atom above the crystal.", "The relaxed crystal is itself among the listed phases, one from the Materials Project, and the Materials Project or the COD lists a sample in its space group.", "No moments survive from a start with parallel spins.", "The band gap is direct, at a point near k = (0.33, 0.33, 0). The valence bands are as high at a point near k = (0.34, 0.32, 0.42), to within 0.01 eV. Here k is in the reciprocal axes of the conventional cell."]}, "run_times": {"relaxation_and_ground_state": ["r²SCAN single point, 2 runs (6 atoms): 3 s (500 k-points) and 4 s (108 k-points, spin-polarised) on 4 vCPUs (AMD EPYC).", "r²SCAN relaxation (6 atoms, 108 k-points, 6 steps): 4 s on 4 vCPUs (AMD EPYC).", "r²SCAN single point with band energies, 2 runs (6 atoms, 108 k-points): 3 s (bands at 10 k-points) and 4 s (bands at 100 k-points) on 4 vCPUs (AMD EPYC).", "Together these used 72 vCPU-seconds."]}}